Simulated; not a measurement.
{"film": "amorphous In–Ga–Zn oxide (In:Ga:Zn = 2:2:1)", "defect": "one added F", "series": "Added F atoms in amorphous In–Ga–Zn oxide (In:Ga:Zn = 2:2:1), from site to site", "method": "Plane-wave PAW DFT in our DFT code, at the one k-point (¼, ¼, ¼) and at the film's own fixed lattice. r²SCAN found the structures, with the middle of a smooth cutoff at 330 eV in the searches and then at 540 eV. HSE06, DD-PBE0 and HISS are single points at those structures, at 510 eV. DD-PBE0 has 1/ε∞ = 0.278 of exact exchange, by the film's calculated ε∞, and HISS is a double range-separated hybrid. An even number of electrons was relaxed without spin, and then tested for a lower magnetic state in r²SCAN, but not in the hybrids. \"HSE06, relaxed\" is no single point, but has each structure converged again in HSE06. At each charge DFT relaxed starting structures about the site. Where a first round of those gave a form of the wanted sort, with an even number of electrons, a learned potential proposed more. The lowest form of that sort was taken, which needn't be the lowest in the cell. Where hops were searched, it then settled, step by step, into any lower minimum that it reaches with its charge kept, either over less than 0.2 eV or, if that minimum is no hop away, by a way no higher than its lowest hop. The film wasn't annealed about it. Only the ion F⁻ was searched, between the film's atoms or in the place of an O that it pushes out. The first starts lay within about 3.5 Å of the chosen O, and were followed wherever they relaxed to. A formation energy has the Fermi level at the same method's conduction edge, counts F from ½F₂ at rest, and has Kumagai and Oba's correction for a charge's images. The edges are from a 2×2×2 mesh through Γ. Electrons that spread over more than a quarter of the atoms are the band's, and give no value. Atoms' charges and spins, lengths and harmonic wavenumbers are r²SCAN's, the last with all but the defect's own atoms held. A free energy adds the ideal gases, those atoms' modes and an O₂'s spin states, less the chosen O's three modes for each O of the film that those atoms include or replace, and no other change in the film's vibrations or edges. To see whether the glass itself had relaxed, each of r²SCAN's forms was undone and relaxed, which can miss a gain. A form one hop away wasn't, and may include one. It's the end of a hop that was recorded, and others may end lower. In, Ga and Zn count as bonded to O, F or N within 2.65, 2.35 and 2.5 Å, and to Cl within 0.35 more. Two anions are bonded within 2.1 Å, or 2.3 with Cl. A metal's count of O leaves out an added O₂. Its bond to O is broken or made if it passes that length by 0.15 Å on both sides. Coordinates are in Å from the middle of the defect's anions, or from the O that has most of a lone hole, as are a form's distances to the chosen site and to other forms. The film's change leaves out any atom that is added or taken out, with its bonds.", "film's_making": "The film is modelled by 8 cubic, periodic and stoichiometric cells of 168 atoms, with no surface and no hydrogen of their own. A learned potential cooled each from a melt, at 10 K/ps from 1,900 to 700 K, at no pressure. r²SCAN relaxed the cells to zero pressure, though a cube keeps a shear stress of about 1 GPa, and aged them: it put a vacancy (neutral, and +2) or a proton at each O, or a hydride beside each metal atom, relaxed, undid that and relaxed again, and kept any form that was over 0.04 eV lower with no O–O or metal–metal bond. A wider search can still find lower ones. A sputtered or ALD film isn't made so, and its structure may differ.", "known_errors": "At 30 sites of ten such defects in three compositions, r²SCAN's search was repeated with up to twice the starts and other random shakes. Of their 55 forms, 51 kept their energy within 0.05 eV. The other four differed by 0.3 to 0.5 eV (20 to 35% of r²SCAN's mean gap), two each way, so a search can miss a lower form. In cells four times as large, relaxed again in r²SCAN at the lower cutoff and with no new search, 55 formation energies moved by 0.13 eV, and 39 levels by 0.12 (root mean squares; both about 9% of that gap). Those of charged added O, of two holes and of two trapped electrons moved by up to 0.5. At the same structures, 16 r²SCAN levels differed in VASP by 0.04 eV, and 47 formation energies by 0.08 (root mean squares; 3 and 6% of that gap).", "lab_check": "No energy or level of this defect in an amorphous film was compared with a measurement, so those and their trends with composition are unchecked. In crystals, the enthalpies of making ZnF₂ and GaF₃ from their metals' oxides and F₂, with O₂ given off, were compared with measured ones, at 298 K and with r²SCAN's harmonic modes. HSE06's were 2.5% off (0.05 eV for each F; a root mean square), within our bar of 0.2 eV, r²SCAN's and DD-PBE0's 3%, and HISS's 6%. HSE06's gap of amorphous InGaZnO₄ is 21% under measured ones, and DD-PBE0's and HISS's are 8 to 9% over.", "cell": {"atoms": "In28 Ga28 Zn14 O98", "side_Å": 12.85, "film's_density_g/cm³": 5.88}, "site": "cell 7, site 144, an O that was chosen at random, apart from its cell's others", "cell's_gap_eV": {"r²SCAN": 1.27, "HSE06": 2.4, "DD-PBE0": 3.38, "HISS": 3.34, "HSE06, relaxed": 2.41}, "calculated_static_permittivity_in_the_correction": 12.5, "charges": [{"charge": "−1", "starting_structures": "45", "it_is": "a fluoride ion", "its_anions": [{"atom": "F", "its_metals_(and_how_many_O_each_has)": "In at 2.12 Å (5 O), In at 2.18 Å (5 O), In at 2.60 Å (6 O)", "Bader_charge_e": -0.8}], "from_the_chosen_site_Å": 4.5, "film's_change": {"furthest_move": "O by 1.48 Å", "move_over_0.5_Å": "2 O and 1 In", "bonds_broken": "2 In–O", "bonds_made": "2 In–O"}, "atoms_within_3.5_Å_xyz": "F 0.00 0.00 0.00; In 1.34 -0.35 -1.61; In -1.15 -1.15 1.46; In 1.00 1.20 2.08; O 0.81 -1.09 2.24; O 0.43 2.57 0.41; O 0.10 1.12 -2.51; O -2.59 -1.06 -0.16; In -0.96 2.43 -1.25; O -1.21 0.77 2.52; O 2.48 -1.79 -0.55; O 0.19 -1.97 -2.43; O -2.49 2.03 0.13; O 2.59 1.44 -1.24; O -0.64 -3.25 0.63", "its_own_atoms'_wavenumbers_cm⁻¹": [432, 247, 193], "formation_energy_eV": {"r²SCAN": -3.1, "HSE06": -2.96, "DD-PBE0": -3.4, "HISS": -3.55, "HSE06, relaxed": -2.99}, "of_which_the_images'_correction_in_r²SCAN_eV": 0.08, "to_add_for_a_free_energy_eV": {"against": "1 bar of F₂", "100 °C": 0.33}}], "note_on_the_runs": "A run of rough relaxations has up to four, with the time of all and the steps of the longest.", "run_times": ["rough r²SCAN relaxations of a search, in our DFT code, 13 runs (168 to 169 atoms): 85 to 1,334 s each on 4 vCPUs (AMD EPYC, Intel Xeon).", "relaxations with a learned potential, and not DFT (169 atoms): 9 s on one shared H100.", "r²SCAN relaxation and single point, in our DFT code, 2 runs (168 to 169 atoms): 390 to 492 s each on 8 vCPUs (Intel Xeon).", "single points in HSE06, DD-PBE0, HISS, with the search for lower states, in our DFT code (169 atoms): 98 s on one H100.", "HSE06 relaxation and single point, in our DFT code (169 atoms): 27 s on one H100.", "r²SCAN force constants by finite differences, in our DFT code, 2 runs (168 to 169 atoms): 208 to 339 s each on 8 vCPUs (AMD EPYC, Intel Xeon).", "the molecule F₂ in each method, with its modes, in our DFT code (2 atoms): 147 s on 8 vCPUs (AMD EPYC).", "rough r²SCAN relaxations of a search, in our DFT code (168 atoms): 57 s on 8 vCPUs (AMD EPYC).", "r²SCAN relaxation and single point, in our DFT code (168 atoms): 15 s on one H200.", "single points in HSE06, DD-PBE0, HISS, with the search for lower states, in our DFT code (168 atoms): 37 s on one H200.", "HSE06 relaxation and single point, in our DFT code (168 atoms): 31 s on one H200.", "single points in r²SCAN, HSE06, DD-PBE0, HISS, with the search for lower states, in our DFT code (168 atoms): 126 s on one H200.", "single points in HSE06, with the search for lower states, in our DFT code (168 atoms): 37 s on one H200."]}